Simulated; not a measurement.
{"formula": "RhBrCl2", "space_group": "C2/m", "property": "orbital make-up of the electronic states", "method": {"name": "r²SCAN+rVV10, with Löwdin's projections of the states", "program": "our DFT code", "known_error": "In our tests on 61 crystals, our DFT code and VASP agreed within 0.05 eV on a centre and 1 point on a share nine times in ten, but another choice of orbitals often changes a share by 10 to 60% of itself, and typically moves a centre by 0.1 eV, or by 0.3 for an early metal's d and 0.7 for a metal's p."}, "notes": ["Our DFT code projects the states on free atoms' orbitals, made orthogonal by Löwdin's method, and our own script averages over energy, so counts and shares are approximate.", "A shell's centre is the mean energy of the middle 80% of its filled states, over all its element's atoms, and its marks are the means around their 10% and 90% points. Its count includes its share of the bonds, so a formally empty shell has one too.", "Energies are from the valence-band top, and states are counted down to −12 eV, or −17 for Br 4p and Cl 3p. A shell may have gaps between its marks, so its centre is a mean and needn't be a level. Weight in a distant band can pull a mark far out, and the centre too.", "The shares of the highest filled and the lowest empty state are means over any states that are degenerate with them. Those within 0.3 eV can differ, since a flatter band nearby can outweigh that state.", "The rest of the states lies in shells that aren't named, such as most elements' outer s, or in no orbital, as between the atoms. Most metals' empty p shells aren't projected on, so their neighbours' counts and shares take in part of that weight.", "These states are calculated without spin–orbit coupling, which would split Br 4p.", "The remaining notes are on the crystal's structure and ground state.", "In our tests on compounds of Rh, Ir, Pd, Pt or Au with oxygen or a halogen, the gap in r²SCAN+rVV10 was typically 30 to 50% narrower than HSE06's, which may itself be too wide."], "values": {"filled_shells": {"Rh 4d": {"electrons_per_atom": 7.7, "centre_eV": -2.41, "lower_mark_eV": -5.1, "upper_mark_eV": -0.4}, "Br 4p": {"electrons_per_atom": 5.1, "centre_eV": -2.83, "lower_mark_eV": -5.0, "upper_mark_eV": -0.6}, "Cl 3p": {"electrons_per_atom": 5.3, "centre_eV": -3.4, "lower_mark_eV": -5.3, "upper_mark_eV": -1.0}}, "shares_within_0.3_eV_of_the_valence_band_top_percent": {"Rh 4d": 49, "Br 4p": 29, "Cl 3p": 21, "the rest": 1}, "shares_within_0.3_eV_of_the_conduction_band_bottom_percent": {"Rh 4d": 52, "Cl 3p": 26, "Br 4p": 16, "the rest": 6}, "shares_of_the_highest_filled_state_percent": {"Rh 4d": 44, "Br 4p": 37, "Cl 3p": 19}, "shares_of_the_lowest_empty_state_percent": {"Rh 4d": 56, "Br 4p": 19, "Cl 3p": 18, "the rest": 7}}, "structure": {"cell": {"a": 6.004, "b": 10.67, "c": 6.044, "beta": 107.22}, "sites": [["Rh", "4g", 0, 0.1691, 0], ["Br", "4i", 0.2287, 0, 0.2425], ["Cl", "8j", 0.2451, 0.3232, 0.2282]], "relaxed_in": "r²SCAN+rVV10", "starting_structure": "a calculated one from the Open Quantum Materials Database"}, "ground_state": {"method": "r²SCAN+rVV10", "program": "our DFT code", "energy_above_hull_meV_per_atom": 1, "magnetic_order": "none"}, "run_times": {"this_property": ["Our DFT code, r²SCAN+rVV10 single point with density of states (8 atoms, 5×5×5 k-mesh, 1,210-point k-mesh for the density of states): 23 s on 16 vCPUs (Intel Xeon)."]}}